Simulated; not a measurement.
{"formula": "CsMgScSe3", "space_group": "P2_1/m", "property": "effective masses", "method": {"name": "r²SCAN+rVV10 without spin–orbit coupling or phonons, as the bare bands' conductivity masses, averaged over each edge's carriers at 300 K", "program": "The DFT code and BoltzTraP2 26.3.1", "known_error": "In our tests against HSE06 with spin–orbit coupling, r²SCAN's mean masses were 8% off for the electrons of 12 semiconductors and 13% off for the holes of nine, which were mostly too light."}, "notes": ["A carrier's mass is the harmonic mean over directions.", "The distance to the next band is the least at one k-point, among the states within 0.1 eV of the edge.", "The remaining notes are on the crystal's structure and ground state.", "The gap in r²SCAN+rVV10 is typically 20 to 30% too narrow, by our tests."], "structure": {"cell": {"a": 9.248, "b": 4.095, "c": 10.254, "beta": 112.41}, "sites": [["Cs", "2e", 0.2301, 0.25, 0.251], ["Mg", "2e", 0.0862, 0.25, 0.6175], ["Sc", "2e", 0.6667, 0.25, 0.1241], ["Se", "2e", 0.1305, 0.25, 0.8731], ["Se", "2e", 0.5162, 0.25, 0.8507], ["Se", "2e", 0.7908, 0.25, 0.4442]], "relaxed_in": "r²SCAN+rVV10", "starting_structure": "a calculated one from the Open Quantum Materials Database"}, "values": {"electron_mass_mₑ": 1.1, "electron_masses_by_direction_mₑ": {"along b": 0.43, "along a": 2.1, "normal to the ab plane": 15}, "electron_density_of_states_mass_mₑ": 1.8, "effective_density_of_conduction_states_at_300_K_per_cm3": 6.2e+19, "conduction_bottom_at": "Γ", "distance_to_the_next_conduction_band_eV": 0.26, "hole_mass_mₑ": 1.1, "hole_masses_by_direction_mₑ": {"at 4° from the normal to the bc plane": 0.61, "along b": 1.4, "at 4° from c": 2.5}, "hole_density_of_states_mass_mₑ": 1.2, "effective_density_of_valence_states_at_300_K_per_cm3": 3.3e+19, "valence_top_at": "Γ", "distance_to_the_next_valence_band_eV": 0.15}, "ground_state": {"method": "r²SCAN+rVV10", "program": "dft", "energy_above_hull_meV_per_atom": 40, "magnetic_order": "none"}, "run_times": {"this_property": ["r²SCAN+rVV10 single point with band energies, 6 runs (12 atoms, 32 k-points): from 7 s (bands at 46 k-points) to 36 s (bands at 279 k-points) on 16 vCPUs (Intel Xeon), summing to 2.2 min.", "BoltzTraP2, band interpolation and Boltzmann transport (12 atoms, 6 bands, 808 irreducible k-points): 21 s on 4 vCPUs (AMD EPYC).", "Together these used 36 vCPU-minutes."]}}